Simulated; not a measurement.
{"formula": "Ca2HfSe4", "space_group": "Pbam", "property": "effective masses", "method": {"name": "r²SCAN+rVV10 without spin–orbit coupling or phonons, as the bare bands' conductivity masses, averaged over each edge's carriers at 300 K", "program": "The DFT code and BoltzTraP2 26.3.1", "known_error": "In our tests against HSE06 with spin–orbit coupling, r²SCAN's mean masses were 8% off for the electrons of 12 semiconductors and 13% off for the holes of nine, which were mostly too light."}, "notes": ["A carrier's mass is the harmonic mean over directions.", "The distance to the next band is the least at one k-point, among the states within 0.1 eV of the edge.", "The remaining notes are on the crystal's structure and ground state.", "The gap in r²SCAN+rVV10 is typically 20 to 30% too narrow, by our tests."], "structure": {"cell": {"a": 7.296, "b": 12.196, "c": 4.007}, "sites": [["Ca", "4g", 0.0981, 0.3173, 0], ["Hf", "2b", 0, 0, 0.5], ["Se", "4g", 0.239, 0.0463, 0], ["Se", "4h", 0.1182, 0.7955, 0.5]], "relaxed_in": "r²SCAN+rVV10", "starting_structure": "a calculated one from the Alexandria database"}, "values": {"electron_mass_mₑ": 0.56, "electron_masses_by_direction_mₑ": {"along c": 0.23, "along a": 1.4, "along b": 4.3}, "electron_density_of_states_mass_mₑ": 0.99, "effective_density_of_conduction_states_at_300_K_per_cm3": 2.5e+19, "conduction_bottom_at": "Γ", "distance_to_the_next_conduction_band_eV": 0.0, "hole_mass_mₑ": 0.77, "hole_masses_by_direction_mₑ": {"along b": 0.58, "along c": 0.69, "along a": 1.4}, "hole_density_of_states_mass_mₑ": 0.77, "effective_density_of_valence_states_at_300_K_per_cm3": 1.7e+19, "valence_top_at": "Γ", "distance_to_the_next_valence_band_eV": 0.23}, "ground_state": {"method": "r²SCAN+rVV10", "program": "dft", "energy_above_hull_meV_per_atom": 53, "magnetic_order": "none"}, "run_times": {"this_property": ["r²SCAN+rVV10 single point with band energies, 6 runs (14 atoms, 24 k-points): from 11 s (bands at 36 k-points) to 66 s (bands at 320 k-points) on 16 vCPUs, summing to 3.6 min.", "BoltzTraP2, band interpolation and Boltzmann transport (14 atoms, 6 bands, 589 irreducible k-points): 17 s on 4 vCPUs (AMD EPYC).", "Together these used 59 vCPU-minutes."]}}